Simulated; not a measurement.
{"material": "amorphous Si₈₉Sr₁₁ oxide", "family": "silicate glasses and oxynitrides", "design": {"base": "Si", "second": "Sr", "second_percent": 11, "third": null, "third_percent": 0, "fourth": null, "fourth_percent": 0, "nitrogen": 0}, "nominal_atomic_percent": {"O": 65.4, "Si": 30.8, "Sr": 3.81}, "method": "One cell of this glass, which learned potentials quenched from the melt and DFT then relaxed. One cell's values scatter about the glass's. Springs kept the hot anions from pairing. So fast a quench leaves more disorder than a real glass has, and the composition may really crystallise or unmix. VASP then calculated the cells in r²SCAN+rVV10 at one k-point, without spin. A cell counts as relaxed if no force is over 0.15 eV/Å. A learned potential proposes how the ions follow a strain or a field, and directions in which it slides are pinned. That can leave one cell's modulus a fifth too high. The moduli are Voigt's averages, an upper bound. Neighbours are counted within 1.32 times the cation's usual distance to its three nearest anions, and their means are over the cations. The mean bond length averages each kind of bond's median. The formation energy is from the elements' crystals and molecules, whose runs had their own cutoff and k-meshes, with no correction. The electrons' responses are plain r²SCAN's. The spectrum is of independent electrons on a finer mesh, with the empty bands raised by HSE06's shift. Tauc's line is fitted where α is 30,000 to 200,000 per cm, and no gap is given where it ends well below the cells' lowest transitions. The index is at 633 nm, from ε∞ in a finite field, with that spectrum's dispersion.", "check_against_measurements": {"summary": "Against measurements on dense films and bulk glasses of oxides and oxynitrides, this method's mean error, and its root-mean-square error in a change, were: density 1% low and 5% (45 cases); Young's modulus 18% low and 21% (29 cases); index 1% high and 3% (34 cases); dielectric constant κ 3% low and 37% (76 cases); Tauc gap 13% low and 23% (31 cases, and 1 with no value). Over amorphous materials of all sorts, they were 1% high and 2% for 50 bond lengths, and 1% high and 13% for 53 coordination numbers. No formation energy or thermal conductivity was compared.", "properties": {"density": {"bar": "met", "least_change_taken_as_resolved": "12%"}, "Young's modulus": {"bar": "missed, with an error in a change of 21% (23% among films), against a bar of 11% and 64% for predicting no change", "least_change_taken_as_resolved": "26%"}, "refractive index": {"bar": "missed, with an error in a change of 4.1% among films, against a bar of 3.5% and 19% for predicting no change", "least_change_taken_as_resolved": "7%"}, "dielectric constant κ": {"bar": "missed, with an error in a change of 37% (45% among films), against a bar of 15% and 90% for predicting no change", "least_change_taken_as_resolved": "57%"}, "Tauc gap": {"bar": "missed, with an error in a change of 23%, against a bar of 9% and 39% for predicting no change", "least_change_taken_as_resolved": "26%"}, "mean bond length": {"bar": "missed, with an error in a change of 2.7% among films, against a bar of 2% and 22% for predicting no change", "least_change_taken_as_resolved": "4%"}, "mean coordination number": {"bar": "missed, with an error in a change of 13% (15% among films), against a bar of 10% and 69% for predicting no change", "least_change_taken_as_resolved": "17%"}}}, "atoms_in_the_cell": {"O": 66, "Si": 31, "Sr": 4}, "density_g_per_cm3": 2.49, "youngs_modulus_gpa": 63.442, "mean_coordination": 4.2, "mean_bond_length_angstrom": 1.775, "formation_energy_ev_per_atom": -3.007, "static_dielectric_constant": 4.714, "refractive_index": 1.5, "tauc_gap_ev": 6.869, "bulk_modulus_gpa": 39.215, "shear_modulus_gpa": 25.782, "electronic_dielectric_constant": 2.222, "hse06_gap_between_levels_at_gamma_ev": 5.44, "failures": [], "structure_from_the_learned_potential": {"cubic_cell_side_angstrom": 11.524, "positions_angstrom": {"O": [[0.754, 10.119, 10.789], [7.889, 9.692, 4.957], [10.676, 2.676, 7.377], [2.02, 11.117, 1.365], [3.444, 0.259, 9.655], [5.469, 9.814, 6.155], [5.533, 10.188, 9.684], [2.675, 6.827, 3.394], [11.333, 5.755, 8.416], [10.05, 9.062, 3.579], [10.309, 3.195, 0.633], [4.383, 7.111, 10.235], [6.708, 1.848, 8.454], [4.376, 2.193, 3.073], [10.932, 6.509, 10.913], [1.345, 6.662, 6.455], [3.457, 2.598, 0.564], [7.663, 8.813, 7.387], [0.566, 10.565, 5.668], [6.316, 5.998, 0.177], [3.075, 10.957, 6.63], [1.893, 7.27, 11.177], [1.174, 3.382, 11.301], [3.293, 8.935, 4.93], [0.871, 10.7, 8.246], [4.488, 11.421, 1.716], [2.373, 5.956, 8.847], [10.204, 3.851, 3.73], [6.274, 8.548, 0.048], [8.009, 4.141, 0.729], [7.432, 11.393, 6.896], [2.825, 9.251, 9.186], [6.369, 3.757, 10.257], [10.112, 6.468, 4.255], [0.127, 1.023, 0.255], [3.341, 4.521, 2.464], [1.061, 8.866, 3.471], [8.277, 2.323, 6.316], [7.943, 4.995, 3.926], [3.223, 5.025, 11.191], [8.41, 2.177, 10.521], [6.856, 7.245, 9.388], [1.48, 1.364, 7.053], [0.475, 2.534, 5.071], [11.262, 7.868, 1.45], [1.4, 4.043, 7.149], [8.462, 3.786, 8.465], [9.395, 7.493, 8.904], [5.756, 1.822, 5.994], [1.058, 5.693, 1.539], [1.203, 4.692, 3.91], [0.315, 8.267, 9.023], [4.303, 11.339, 4.343], [3.77, 9.729, 11.429], [7.667, 8.227, 2.7], [6.994, 11.105, 0.38], [8.026, 9.562, 9.927], [9.431, 4.682, 6.161], [8.333, 1.617, 1.53], [6.469, 0.721, 2.934], [0.63, 2.625, 2.367], [8.477, 10.753, 2.586], [3.431, 9.08, 2.342], [3.115, 3.139, 9.404], [5.627, 3.748, 1.435], [11.142, 10.416, 1.645]], "Si": [[3.881, 10.316, 9.912], [2.75, 3.475, 10.861], [8.419, 9.367, 3.449], [4.032, 10.244, 5.531], [1.403, 11.228, 6.799], [1.288, 5.634, 7.632], [10.881, 6.993, 9.331], [9.266, 3.395, 7.095], [7.482, 2.903, 9.407], [7.007, 1.424, 6.874], [7.083, 9.913, 6.334], [4.843, 0.62, 3.081], [2.07, 5.462, 2.809], [2.955, 6.349, 10.29], [11.279, 9.092, 2.537], [7.995, 8.295, 8.885], [5.903, 7.23, 10.706], [0.578, 6.838, 0.493], [4.11, 3.264, 1.85], [6.689, 9.929, 10.805], [0.631, 2.701, 6.681], [1.234, 9.578, 9.325], [0.631, 11.059, 0.559], [9.42, 5.084, 4.568], [6.475, 4.406, 0.219], [0.234, 3.409, 3.75], [2.629, 8.421, 3.56], [3.403, 10.31, 1.314], [8.809, 2.728, 0.462], [7.544, 0.213, 1.776], [0.258, 2.546, 0.779]], "Sr": [[11.275, 8.205, 5.74], [8.811, 6.405, 2.023], [6.819, 2.992, 4.073], [3.901, 1.687, 7.902]]}}, "structure_relaxed_by_dft": {"cubic_cell_side_angstrom": 11.494, "positions_angstrom": {"O": [[0.763, 10.096, 10.752], [7.863, 9.662, 4.955], [10.651, 2.699, 7.376], [2.024, 11.107, 1.353], [3.418, 0.268, 9.627], [5.452, 9.78, 6.167], [5.526, 10.179, 9.656], [2.676, 6.791, 3.379], [11.304, 5.721, 8.365], [10.013, 9.03, 3.569], [10.291, 3.222, 0.642], [4.371, 7.106, 10.209], [6.69, 1.862, 8.429], [4.331, 2.169, 3.068], [10.907, 6.451, 10.876], [1.361, 6.666, 6.428], [3.454, 2.564, 0.534], [7.64, 8.783, 7.386], [0.566, 10.544, 5.612], [6.275, 6.002, 0.222], [3.061, 10.93, 6.617], [1.893, 7.244, 11.168], [1.177, 3.378, 11.258], [3.284, 8.891, 4.929], [0.844, 10.633, 8.193], [4.504, 11.372, 1.713], [2.36, 5.959, 8.827], [10.176, 3.823, 3.719], [6.247, 8.557, 0.07], [7.984, 4.154, 0.736], [7.425, 11.364, 6.894], [2.828, 9.227, 9.142], [6.341, 3.774, 10.237], [10.124, 6.455, 4.224], [0.11, 1.025, 0.242], [3.319, 4.489, 2.441], [1.05, 8.819, 3.464], [8.256, 2.34, 6.304], [7.937, 5.004, 3.885], [3.237, 4.998, 11.152], [8.387, 2.193, 10.499], [6.852, 7.217, 9.405], [1.46, 1.35, 7.061], [0.472, 2.499, 5.066], [11.222, 7.837, 1.436], [1.418, 4.038, 7.105], [8.433, 3.814, 8.448], [9.378, 7.464, 8.883], [5.741, 1.796, 5.962], [1.036, 5.649, 1.541], [1.199, 4.66, 3.917], [0.333, 8.215, 9.018], [4.3, 11.284, 4.336], [3.753, 9.697, 11.389], [7.623, 8.214, 2.688], [6.984, 11.113, 0.378], [8.022, 9.536, 9.925], [9.409, 4.697, 6.137], [8.331, 1.635, 1.54], [6.458, 0.748, 2.94], [0.645, 2.601, 2.357], [8.458, 10.735, 2.591], [3.408, 9.052, 2.335], [3.094, 3.136, 9.338], [5.607, 3.717, 1.439], [11.117, 10.381, 1.636]], "Si": [[3.873, 10.296, 9.878], [2.748, 3.452, 10.807], [8.385, 9.344, 3.444], [4.021, 10.203, 5.53], [1.389, 11.195, 6.764], [1.299, 5.624, 7.595], [10.856, 6.948, 9.3], [9.24, 3.417, 7.082], [7.454, 2.921, 9.387], [6.996, 1.424, 6.854], [7.068, 9.884, 6.336], [4.835, 0.608, 3.082], [2.055, 5.427, 2.807], [2.954, 6.331, 10.269], [11.24, 9.058, 2.53], [7.98, 8.269, 8.882], [5.881, 7.23, 10.711], [0.569, 6.795, 0.494], [4.086, 3.231, 1.834], [6.679, 9.927, 10.787], [0.631, 2.693, 6.673], [1.235, 9.542, 9.293], [0.631, 11.037, 0.552], [9.41, 5.078, 4.537], [6.445, 4.41, 0.236], [0.234, 3.374, 3.742], [2.62, 8.383, 3.556], [3.399, 10.283, 1.306], [8.792, 2.747, 0.47], [7.535, 0.235, 1.783], [0.26, 2.546, 0.769]], "Sr": [[11.232, 8.186, 5.73], [8.782, 6.401, 2.002], [6.778, 3.029, 4.067], [3.891, 1.671, 7.854]]}}, "run_times": ["melt and quench on the learned potential PET-MAD-S 1.6 (with VASP's single points, to correct its pressure), 5 runs (101 atoms): 6,173 to 6,420 s each on 4 vCPUs (AMD EPYC).", "r²SCAN+rVV10 relaxation in VASP, 6 runs (99 to 101 atoms): 616 to 1,092 s each on 16 vCPUs (AMD EPYC, Intel Xeon).", "r²SCAN response to a field in VASP, 4 runs (99 to 101 atoms): 1,072 to 1,719 s each on 16 vCPUs (AMD EPYC, Intel Xeon).", "r²SCAN response to a field in VASP (again, by damped steps, as the Born charges had missed their sum rule), 3 runs (101 atoms): 1,184 to 2,770 s each on 16 vCPUs (AMD EPYC, Intel Xeon).", "r²SCAN+rVV10 force constants in VASP, 4 runs (99 to 101 atoms): 477 to 876 s each on 16 vCPUs (AMD EPYC, Intel Xeon).", "r²SCAN+rVV10 elastic constants in VASP, 6 runs (99 to 101 atoms): 767 to 1,868 s each on 16 vCPUs (AMD EPYC, Intel Xeon).", "HSE06 levels in VASP, 4 runs (99 to 101 atoms): 137 to 236 s each on 16 vCPUs (AMD EPYC, Intel Xeon).", "r²SCAN optical spectrum in VASP, 4 runs (99 to 101 atoms): 393 to 1,407 s each on 16 vCPUs (AMD EPYC, Intel Xeon).", "melt and quench on the learned potential PET-MAD-S 1.6 (99 atoms): 7,819 s on 4 vCPUs (AMD EPYC)."]}